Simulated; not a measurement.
{"formula": "MgSb2O6", "space_group": "P4_2/mnm", "property": "surface energy and band edges", "of": {"face": "(1 0 0)", "termination": "3 O, with MgSb2 at 0.91 Å beneath it as cut"}, "method": {"name": "r²SCAN on a slab, with HSE06 for the band edges that are marked so", "program": "dft", "known_error": "In our tests on ten faces, ionisation energies were on average 0.4 eV off in HSE06 and 0.8 in r²SCAN, and up to 1.1 and 1.7 too low (MgO), and seven faces' affinities 0.3 and 0.4 eV off on average, and up to 0.9 and 1.2; the surface energy is untested."}, "notes": ["The cut breaks 9.2 Sb–O (1.99 Å) and 4.6 Mg–O (2.05 Å) bonds per nm², for the two new faces together.", "The slab is bare and stoichiometric. A learned potential (PET-OMat) chose its cut and starting positions, from which r²SCAN relaxed it, with its middle held. A reconstruction may have been missed.", "The values leave out spin–orbit coupling.", "The remaining notes are on the crystal's structure and ground state.", "The gap in r²SCAN is typically 20 to 30% too narrow, by our tests."], "structure": {"cell": {"a": 4.668, "c": 9.264}, "sites": [["Mg", "2a", 0, 0, 0], ["Sb", "4e", 0, 0, 0.3323], ["O", "4f", 0.3101, 0.3101, 0], ["O", "8j", 0.3016, 0.3016, 0.328]], "relaxed_in": "r²SCAN", "starting_structure": "a measured one from the Crystallography Open Database", "slab": {"atoms": 90, "thickness_A": 23.3, "surface_cell": {"a": 4.67, "b": 9.26, "gamma": 90.0}}}, "values": {"surface_energy_J_per_m2": 1.47, "ionisation_energy_eV": 8.6, "electron_affinity_eV": 6.49, "ionisation_energy_hse06_eV": 9.52, "electron_affinity_hse06_eV": 6.32, "gap_at_face_eV": 2.11, "tensile_surface_stress_averaged_over_directions_N_per_m": 1.1, "outer_atoms_move_out_from_slab_middle_A": {"O": {"least": 0.06, "greatest": 0.18}}}, "ground_state": {"method": "r²SCAN", "program": "dft", "energy_above_hull_meV_per_atom": 0, "magnetic_order": "none"}, "run_times": {"this_property": ["The learned potential PET-OMat, first guess at the structure, which DFT may not use (18 atoms): 9 s on 4 vCPUs (Intel Xeon).", "The learned potential PET-OMat, screening and relaxations of candidate slabs, 3 runs (at most 128 atoms): from 2.0 min (1 face) to 5.2 min (13 faces) on 16 vCPUs, summing to 11 min.", "r²SCAN relaxation in a fixed cell (72 atoms, 6 k-points, cell with vacuum, 7 steps): 21 s on 16 vCPUs (AMD EPYC).", "r²SCAN single point (72 atoms, 12 k-points, cell with vacuum): 16 s on 16 vCPUs (Intel Xeon 6975P-C).", "r²SCAN single point, 3 runs (18 atoms): from 7 s (60 k-points) to 10 s (96 k-points) on 4 vCPUs (Intel Xeon), summing to 26 s.", "r²SCAN relaxation in a fixed cell, 5 runs (cell with vacuum): from 30 s (54 atoms, 8 k-points, 6 steps) to 67 s (90 atoms, 8 k-points, 5 steps) on 16 vCPUs (Intel Xeon), summing to 4.3 min.", "r²SCAN single point, 5 runs (cell with vacuum): from 23 s (54 atoms, 15 k-points) to 2.1 min (108 atoms, 12 k-points) on 16 vCPUs (Intel Xeon), summing to 4.8 min.", "r²SCAN single point, 3 runs (cell with vacuum): from 22 s to 25 s (both of those: 54 atoms, 6 k-points) on 4 vCPUs (AMD EPYC), summing to 70 s.", "r²SCAN single point with band energies, 3 runs (cell with vacuum): from 2.0 min (108 atoms, 12 k-points, bands at 14 k-points) to 2.1 min (90 atoms, 10 k-points, bands at 18 k-points) on 16 vCPUs (Intel Xeon), summing to 6.3 min.", "r²SCAN single point with band energies (18 atoms, 75 k-points, bands at 1 k-point): 8 s on 4 vCPUs (Intel Xeon).", "HSE06 single point (18 atoms, 75 k-points): 11 s on 16 vCPUs (AMD EPYC).", "HSE06 single point, 3 runs (cell with vacuum): from 2.4 min to 2.7 min (both of those: 54 atoms, 6 k-points) on 16 vCPUs (Intel Xeon), summing to 7.8 min.", "Together these used 9.3 vCPU-hours.", "These runs were for 3 cuts of its faces together."]}}